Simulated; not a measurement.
{"material": "amorphous SiO₂/largely crystalline HfO₂ with an oxide layer of 75% Ho and 25% Ge", "family": "dipole layers between amorphous silica and largely crystalline hafnia", "design": {"dopant": "Ho", "codopant": "Ge", "share": 25}, "added_cations_1e14_per_cm2": {"Ge": 1.81, "Ho": 5.44}, "method": "Learned potentials made this structure. NEP89 quenched the two films, and PET-MAD relaxed them, and then, with every mass set to 25 u, melted the middle of the stack at 5000 K, held it at 3200 K for 4.5 ps, cooled it to 1400 K in 9 ps and then to 100 K, and relaxed it. r²SCAN in our DFT code at 500 eV (PAW, Γ point, dipole correction) then relaxed it for up to 12 steps, towards 0.12 eV/Å. Atoms tagged 0 stayed where the potentials put them, and those tagged 2 moved as one body. The undoped stacks' and crystalline oxides' values were calculated beforehand in our DFT code, with the same PAW files. A threshold shift is the vacuum step of a blank, which is the same stack with a layer of HfO₂, less this stack's. The learned potential is poor for open 4f shells, so it melted Y in place of Ho, and only the DFT relaxation tells the two apart. There Ho is trivalent, with its 4f electrons held in the core, so their levels are left out of the gap.", "check_against_measurements": "This method missed its check: for six elements, differences between mean shifts were 0.32 V off, where 0.25 was allowed and predicting no change gives 0.44. That supports a large change's direction, and not its size. The other quantities are unchecked. No measured shift was compared for Ge. No measured shift was compared for Ho.", "limits": "There is no silicon channel, gate metal or fixed charge, and the layer was put at the interface by hand. The potentials have no explicit long-range electrostatics. PET-MAD's energies favour large dipoles more than r²SCAN's do, so it probably exaggerates differences between layers. The slab's free faces can set its gap. The melt's height is fixed by an assumed volume for each oxide, which the added thickness mostly repeats.", "note": "This is one small glass. Its step scatters from glass to glass by 0.6 to 1.2 V, depending on the layer, so only the mean of many is a prediction. A state's shares are as our DFT code divides it among the atoms, and another division would give other shares.", "caution": "Some of these results are doubtful; see the notes after them.", "zero_of_the_shifts": "The blank only adds HfO₂ to HfO₂, which should shift nothing, yet its vacuum step lies 0.26 ± 0.05 V from that of the stack with no layer, for an unknown cause. So the zero of these shifts is unsure by about that much, and those from the blank were mostly more negative than the measured ones.", "threshold_shift_of_all_cells_V": {"mean": -0.332, "standard_error": 0.077, "cells": 127, "mean_from_the_stack_with_no_layer": -0.067}, "r2SCAN": {"vacuum_step_hafnia_less_silica_eV": 0.229, "slab_gap_eV": 3.815, "highest_filled_state_shares": {"O": 0.96, "Si": 0.0, "Hf": 0.04, "Ge": 0.0, "Ho": 0.0}, "lowest_empty_state_shares": {"O": 0.7, "Si": 0.18, "Hf": 0.03, "Ge": 0.03, "Ho": 0.06}, "threshold_shift_V": -1.822, "largest_force_left_eV_per_angstrom": 0.115, "dopants": {"Ge": {"effective_coordination_number": 3.92, "oxygen_bond_angstrom": 1.745, "share_of_its_oxygens_on_Si": 0.25, "share_of_its_oxygens_on_Hf": 0.62}, "Ho": {"effective_coordination_number": 5.29, "oxygen_bond_angstrom": 2.24, "share_of_its_oxygens_on_Si": 0.3, "share_of_its_oxygens_on_Hf": 0.77}}, "Si_O_Si_bridges": 43, "oxygens_on_one_Si": 10, "O_O_bonds": 0}, "structure_from_the_learned_potentials": {"cell_angstrom": [10.5, 10.5, 29.0], "elements": "O O O Si O O Si O O Si Si Si O O Si Si O Si O Si O Si Si Si O O Si O Si O O O Si Si O O Si O O Si O O Si O O O O O O O O O O Si O Si Si O O Si O O O O O O O O Si O O O O O O O Hf Hf Hf Hf Hf Hf O Hf O Hf O O O O Hf O Hf O O O Hf O O Hf O O O O O O Hf Hf O O O O Hf Hf O O O O O O O O O O Hf O O O O O Hf Hf Hf Hf O Hf O Hf O O O O O Hf O Ge Ho O Ho Ho Ho O Ho O Ho O O O O O Ge O O O O", "tags": "100100001000001110111101111100100010100001000010111100110001100001110101211222212111111212221122221122111111212121212111212221212211222212121221111111111111111111111", "positions_angstrom": [[10.06, 1.877, 16.544], [1.394, 6.51, 7.402], [8.62, 4.161, 5.145], [9.636, 5.842, 10.281], [8.257, 10.079, 8.684], [5.277, 7.773, 5.616], [3.845, 8.242, 6.184], [9.301, 0.424, 6.583], [5.061, 8.439, 10.052], [4.896, 7.31, 8.895], [1.675, 0.043, 8.77], [8.517, 4.153, 8.272], [9.757, 8.275, 7.316], [2.667, 0.768, 7.733], [8.369, 10.336, 10.293], [6.017, 1.737, 10.819], [2.552, 4.81, 11.551], [6.628, 7.547, 6.47], [4.393, 5.95, 9.745], [0.601, 0.985, 11.248], [4.5, 1.718, 10.132], [6.523, 0.818, 17.953], [4.367, 3.67, 6.187], [8.16, 7.783, 12.118], [9.554, 0.864, 10.751], [8.917, 6.42, 11.616], [1.098, 4.095, 11.873], [3.988, 7.052, 12.036], [2.022, 5.938, 6.019], [6.277, 7.185, 8.037], [8.647, 7.677, 13.643], [3.202, 4.806, 6.053], [3.911, 0.792, 6.722], [8.727, 9.536, 7.234], [6.532, 2.696, 9.566], [3.847, 7.892, 7.788], [5.072, 8.251, 11.68], [3.892, 2.138, 5.764], [4.679, 3.568, 7.777], [0.535, 7.675, 8.122], [0.061, 2.708, 6.313], [0.455, 4.402, 13.325], [7.195, 4.681, 5.815], [7.486, 8.92, 6.402], [1.434, 8.998, 8.366], [0.747, 5.16, 5.302], [6.568, 7.33, 19.759], [3.81, 9.864, 5.942], [10.402, 7.03, 9.485], [6.019, 2.187, 12.384], [8.654, 8.99, 11.161], [7.262, 4.229, 13.504], [7.202, 4.192, 7.353], [10.064, 4.243, 5.964], [5.218, 10.237, 18.15], [3.965, 5.575, 11.326], [5.148, 2.332, 8.705], [7.341, 6.294, 5.754], [0.371, 0.977, 8.569], [5.823, 3.68, 13.168], [1.785, 0.196, 10.39], [2.702, 7.331, 5.43], [9.688, 4.899, 7.416], [8.979, 2.593, 8.389], [5.714, 4.137, 5.337], [0.164, 4.7, 10.7], [1.147, 2.475, 11.552], [8.394, 5.079, 9.568], [9.943, 1.676, 7.438], [4.644, 9.569, 12.47], [5.21, 1.019, 7.718], [0.646, 0.028, 12.592], [10.057, 1.04, 23.855], [8.574, 10.13, 14.496], [0.911, 10.187, 15.005], [1.308, 3.433, 21.84], [3.06, 4.85, 22.321], [1.308, 2.188, 23.427], [8.314, 7.432, 23.43], [8.053, 8.199, 15.66], [6.56, 4.851, 22.32], [8.454, 3.73, 19.75], [2.83, 8.349, 14.978], [8.197, 8.739, 19.564], [9.775, 7.281, 19.15], [3.23, 0.718, 18.534], [4.751, 4.771, 18.16], [8.319, 8.682, 21.848], [10.032, 7.414, 16.069], [1.31, 5.961, 22.04], [10.061, 10.096, 22.333], [1.311, 8.682, 21.847], [1.319, 3.226, 19.715], [1.615, 7.071, 17.655], [10.064, 8.729, 23.81], [3.059, 8.731, 23.803], [8.309, 2.185, 23.425], [3.058, 3.483, 23.796], [4.635, 7.382, 17.813], [10.25, 5.928, 17.667], [10.058, 3.481, 23.801], [4.809, 0.712, 22.037], [9.926, 9.883, 20.159], [10.156, 4.648, 20.246], [8.489, 4.912, 18.136], [7.43, 6.334, 15.705], [4.935, 8.535, 19.748], [4.888, 3.444, 19.667], [4.811, 5.965, 22.032], [3.292, 2.225, 19.895], [6.557, 3.482, 23.791], [3.033, 4.647, 20.171], [3.057, 10.099, 22.33], [1.212, 8.606, 16.285], [3.064, 6.288, 23.849], [3.172, 7.326, 19.933], [8.311, 0.709, 22.041], [9.78, 2.269, 19.574], [6.937, 0.402, 10.833], [2.3, 2.724, 14.979], [3.059, 1.042, 23.852], [1.375, 1.465, 18.571], [1.307, 0.71, 22.042], [4.807, 3.438, 21.837], [6.559, 10.1, 22.329], [7.984, 0.167, 18.339], [6.561, 6.288, 23.848], [2.679, 9.648, 17.365], [8.315, 3.433, 21.839], [8.312, 5.962, 22.037], [9.954, 0.801, 18.181], [0.378, 3.088, 15.212], [4.808, 2.188, 23.421], [4.812, 7.435, 23.427], [10.06, 6.286, 23.853], [10.061, 4.848, 22.325], [6.528, 9.796, 20.29], [1.311, 7.433, 23.432], [6.553, 1.147, 16.37], [6.562, 8.73, 23.801], [3.182, 9.925, 20.119], [4.81, 8.687, 21.845], [6.557, 1.042, 23.85], [3.116, 5.944, 18.558], [6.323, 2.134, 18.929], [3.875, 2.211, 15.468], [2.751, 9.891, 13.518], [7.648, 8.191, 17.607], [1.16, 8.517, 19.598], [6.608, 6.125, 17.898], [4.512, 8.931, 16.312], [4.148, 0.566, 14.797], [6.478, 0.531, 14.365], [3.963, 2.118, 17.183], [8.847, 5.477, 14.151], [5.052, 3.185, 14.531], [6.281, 9.034, 15.08], [0.141, 9.518, 17.701], [1.344, 4.601, 18.19], [6.581, 4.514, 20.198], [10.088, 0.343, 14.087], [10.075, 4.76, 15.874], [9.835, 2.032, 13.853], [6.554, 7.695, 12.059], [5.035, 4.604, 12.084]]}, "structure_after_r2SCAN": {"cell_angstrom": [10.5, 10.5, 29.0], "elements": "O O O Si O O Si O O Si Si Si O O Si Si O Si O Si O Si Si Si O O Si O Si O O O Si Si O O Si O O Si O O Si O O O O O O O O O O Si O Si Si O O Si O O O O O O O O Si O O O O O O O Hf Hf Hf Hf Hf Hf O Hf O Hf O O O O Hf O Hf O O O Hf O O Hf O O O O O O Hf Hf O O O O Hf Hf O O O O O O O O O O Hf O O O O O Hf Hf Hf Hf O Hf O Hf O O O O O Hf O Ge Ho O Ho Ho Ho O Ho O Ho O O O O O Ge O O O O", "tags": "100100001000001110111101111100100010100001000010111100110001100001110101211222212111111212221122221122111111212121212111212221212211222212121221111111111111111111111", "positions_angstrom": [[10.396, 2.239, 16.417], [1.394, 6.51, 7.402], [8.62, 4.161, 5.145], [9.636, 5.873, 10.278], [8.257, 10.079, 8.684], [5.277, 7.773, 5.616], [3.845, 8.242, 6.184], [9.301, 0.424, 6.583], [5.108, 8.447, 10.018], [4.896, 7.31, 8.895], [1.675, 0.043, 8.77], [8.517, 4.153, 8.272], [9.757, 8.275, 7.316], [2.667, 0.768, 7.733], [8.431, 10.401, 10.277], [6.122, 1.826, 10.808], [2.67, 4.832, 11.472], [6.628, 7.547, 6.47], [4.384, 5.96, 9.669], [0.668, 1.084, 11.223], [4.569, 1.78, 10.182], [6.884, 1.302, 17.866], [4.367, 3.67, 6.187], [8.234, 7.889, 12.084], [9.613, 0.931, 10.743], [8.944, 6.489, 11.603], [1.19, 4.2, 11.78], [4.1, 7.068, 12.005], [2.022, 5.938, 6.019], [6.277, 7.185, 8.037], [8.81, 7.898, 13.573], [3.202, 4.806, 6.053], [3.911, 0.792, 6.722], [8.727, 9.536, 7.234], [6.575, 2.712, 9.484], [3.847, 7.892, 7.788], [5.123, 8.313, 11.651], [3.892, 2.138, 5.764], [4.679, 3.568, 7.777], [0.535, 7.675, 8.122], [0.061, 2.708, 6.313], [0.604, 4.636, 13.214], [7.195, 4.681, 5.815], [7.486, 8.92, 6.402], [1.434, 8.998, 8.366], [0.747, 5.16, 5.302], [6.944, 7.857, 19.704], [3.81, 9.864, 5.942], [10.387, 7.062, 9.472], [6.277, 2.376, 12.331], [8.744, 9.044, 11.085], [7.499, 4.503, 13.364], [7.202, 4.192, 7.353], [10.064, 4.243, 5.964], [5.582, 10.719, 17.99], [4.058, 5.622, 11.263], [5.148, 2.332, 8.705], [7.341, 6.294, 5.754], [0.371, 0.977, 8.569], [6.077, 3.92, 13.028], [1.822, 0.244, 10.368], [2.702, 7.331, 5.43], [9.688, 4.899, 7.416], [8.979, 2.593, 8.389], [5.714, 4.137, 5.337], [0.231, 4.769, 10.611], [1.226, 2.583, 11.452], [8.404, 5.082, 9.571], [9.943, 1.676, 7.438], [4.643, 9.66, 12.326], [5.21, 1.019, 7.718], [0.785, 0.238, 12.614], [10.452, 1.597, 23.726], [8.921, 10.425, 14.54], [1.28, 10.675, 15.006], [1.703, 3.99, 21.71], [3.455, 5.407, 22.191], [1.703, 2.745, 23.298], [8.708, 7.989, 23.301], [8.361, 8.554, 15.607], [6.955, 5.408, 22.191], [8.855, 4.25, 19.644], [3.147, 8.808, 14.898], [8.579, 9.235, 19.47], [10.168, 7.786, 19.063], [3.585, 1.212, 18.406], [5.118, 5.26, 18.044], [8.714, 9.239, 21.719], [10.366, 7.846, 15.997], [1.704, 6.518, 21.911], [10.455, 10.653, 22.204], [1.706, 9.239, 21.718], [1.709, 3.727, 19.595], [1.975, 7.549, 17.589], [10.458, 9.286, 23.68], [3.454, 9.288, 23.674], [8.704, 2.742, 23.296], [3.452, 4.04, 23.666], [5.024, 7.87, 17.733], [10.62, 6.385, 17.606], [10.453, 4.038, 23.671], [5.203, 1.269, 21.907], [10.319, 10.416, 20.033], [10.554, 5.186, 20.094], [8.858, 5.416, 18.028], [7.718, 6.685, 15.693], [5.314, 9.063, 19.64], [5.268, 3.963, 19.569], [5.206, 6.522, 21.903], [3.674, 2.743, 19.739], [6.952, 4.039, 23.662], [3.417, 5.166, 20.053], [3.452, 10.656, 22.2], [1.549, 9.044, 16.226], [3.459, 6.845, 23.719], [3.544, 7.846, 19.825], [8.706, 1.266, 21.912], [10.16, 2.792, 19.452], [7.014, 0.476, 10.833], [2.554, 2.942, 14.726], [3.454, 1.599, 23.722], [1.738, 1.954, 18.469], [1.702, 1.267, 21.913], [5.201, 3.995, 21.708], [6.954, 10.656, 22.2], [8.35, 0.656, 18.222], [6.956, 6.845, 23.718], [3.036, 10.094, 17.294], [8.71, 3.99, 21.71], [8.706, 6.518, 21.907], [10.329, 1.255, 18.128], [0.668, 3.47, 15.091], [5.202, 2.745, 23.292], [5.207, 7.992, 23.298], [10.455, 6.843, 23.724], [10.456, 5.405, 22.196], [6.905, 10.344, 20.147], [1.706, 7.99, 23.302], [6.934, 1.7, 16.297], [6.957, 9.287, 23.671], [3.568, 10.448, 20.004], [5.205, 9.244, 21.715], [6.952, 1.599, 23.72], [3.5, 6.456, 18.46], [6.64, 2.611, 18.83], [4.149, 2.562, 15.296], [3.008, 10.36, 13.491], [8.005, 8.635, 17.535], [1.552, 9.02, 19.494], [6.958, 6.58, 17.907], [4.831, 9.364, 16.211], [4.553, 0.923, 14.677], [6.916, 0.968, 14.395], [4.237, 2.575, 16.996], [9.017, 5.751, 14.172], [5.288, 3.571, 14.4], [6.618, 9.479, 15.027], [0.505, 9.976, 17.626], [1.738, 5.066, 18.054], [6.973, 5.061, 20.037], [10.383, 0.727, 14.144], [10.417, 5.149, 15.792], [10.014, 2.375, 13.808], [6.627, 7.827, 12.06], [5.231, 4.696, 11.885]]}, "notes_on_the_results": {"known_limit": "Where our DFT code holds a lanthanide's 4f shell in the core, it uses pslibrary's PAW files with an added f projector. That projector was set by agreement with VASP, so a repeat in VASP isn't wholly independent. "}, "run_times": ["melt and quench of 2 cells with the learned potential PET-MAD, 64 runs (165 atoms): 2,125 to 6,753 s each on 4 vCPUs (AMD EPYC, Intel Xeon).", "r²SCAN relaxation in our DFT code, 128 runs (165 atoms): 125 to 867 s each on 16 vCPUs (AMD EPYC, Intel Xeon).", "HSE06 single point in our DFT code, 4 runs (165 atoms): 452 to 1,089 s each on 16 vCPUs (AMD EPYC, Intel Xeon)."]}